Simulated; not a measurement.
{"formula": "La2PS", "space_group": "R-3m", "property": "electric field gradients and quadrupole couplings", "method": {"name": "r²SCAN+rVV10", "program": "dft", "known_error": "In our tests on 74 crystals, 83 quadrupole couplings of various elements lay typically 10% from the measured ones, and within 25% four times in five, though small ones can be far off."}, "notes": ["The gradients are for atoms at rest. Vzz is the tensor's principal value of largest size. A coupling is the size of eQVzz/h, for the isotope's tabulated quadrupole moment Q (Stone, IAEA, INDC(NDS)-0833, 2021)."], "caution": "Some of these results are doubtful; see the notes after them.", "values": {"sites": {"La": {"Vzz_1e21_V_per_m2": 0.63, "asymmetry": 0.0, "Vzz_axis": "along c", "isotope": "139La", "quadrupole_coupling_size_MHz": 3.15, "highest_NQR_line_MHz": 0.676}, "P": {"Vzz_1e21_V_per_m2": 0.49, "asymmetry": 0.0}, "S": {"Vzz_1e21_V_per_m2": -0.64, "asymmetry": 0.0, "isotope": "33S", "quadrupole_coupling_size_MHz": 1.08, "highest_NQR_line_MHz": 0.539}}}, "structure": {"cell": {"a": 4.217, "c": 20.619}, "sites": [["La", "6c", 0, 0, 0.2517], ["P", "3a", 0, 0, 0], ["S", "3b", 0, 0, 0.5]], "relaxed_in": "r²SCAN+rVV10", "starting_structure": "a calculated one from the Alexandria database"}, "ground_state": {"method": "r²SCAN+rVV10", "program": "dft", "energy_above_hull_meV_per_atom": 0, "magnetic_order": "none"}, "notes_on_the_results": {"notes": ["At P and S, a coarser mesh of k-points may change the gradient by up to a quarter, or by 0.04 × 10²¹ V/m² where it is small."]}, "run_times": {"this_property": ["r²SCAN+rVV10 single point with electric field gradients, 2 runs (4 atoms): 8 s (4,000 k-points) and 13 s (10,584 k-points) on 16 vCPUs (AMD EPYC)."]}}